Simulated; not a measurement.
{"formula": "PtBiSb", "space_group": "P2_13", "property": "Bader charges", "method": {"name": "r²SCAN, with Bader's analysis of the density", "program": "our DFT code", "known_error": "In our tests on over 100 crystals, our DFT code's and VASP's mean charges of an element differed by 0.01 e in the median, and by about 0.3 e at most, in perchlorates, where our DFT code's match a calculation with all the electrons."}, "notes": ["A Bader charge is not an oxidation state: in a salt it's usually smaller, and in an alloy it also counts how the atoms share the space.", "Our own script averages the atoms' charges, and gives any maximum of the density on a bond between two like atoms of a non-metal or metalloid to those atoms.", "Electrons between the atoms, as in an electride, count as an atom's unless the density has a maximum there.", "The values leave out spin–orbit coupling."], "values": {"mean_charges_e": {"Pt": -0.86, "Bi": 0.47, "Sb": 0.39}, "mean_basin_volumes_Å3": {"Pt": 23.6, "Bi": 25.5, "Sb": 24.0}}, "structure": {"cell": {"a": 6.638}, "sites": [["Pt", "4a", 0.2597, 0.2597, 0.2597], ["Bi", "4a", 0.6224, 0.6224, 0.6224], ["Sb", "4a", 0.8759, 0.8759, 0.8759]], "relaxed_in": "r²SCAN", "starting_structure": "a calculated one from the Materials Project"}, "ground_state": {"method": "r²SCAN", "program": "our DFT code", "energy_above_hull_meV_per_atom": 12, "magnetic_order": "none"}, "run_times": {"this_property": ["Our DFT code, r²SCAN single point with Bader charges (12 atoms, 432 k-points): 49 s on 4 vCPUs (AMD EPYC)."]}}